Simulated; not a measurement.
{"material": "amorphous HfAl₂O₅", "defect": "interstitial Co", "method": "These results are calculated by density functional theory, in the hybrid HSE06 unless a key names another functional. The film is modelled by 6 periodic cells, with no surface, which were chosen from 8 for a low energy and a wide gap. First the learned potential PET-MAD-S 1.6 quenched them from the melt at about 70 K/ps, with springs to keep hot anions from pairing. r²SCAN then aged each by keeping whichever of over 100 local disturbances lowered it, and r²SCAN+rVV10 relaxed it to zero stress. Plain r²SCAN then relaxed its atoms once more. Each site is a random hollow of a cell. The film only relaxes about the defect, and isn't melted or annealed with it, so an impurity that was there during growth may be bonded otherwise. The search can move the defect by a bond or more, and to another place at each charge. Our plane-wave PAW DFT code relaxed each charge at fixed volume and spin, first in r²SCAN (500 eV) from distorted starts and from the neighbouring charges' structures, and then in HSE06 (450 eV) from the best of those, and at some sites also from the bond that two holes make in the cell with nothing added, at the k-point (¼, ¼, ¼), with Γ too for the band edges. Spin–orbit coupling and zero-point motion are left out. Charged cells have Kumagai and Oba's correction, and vertical levels that of Gake et al., both in our own code, with the film's dielectric constants from perturbation theory in r²SCAN, at Γ in one to three of its cells. A carrier that is trapped away from the defect gets a point charge of its own, even in a neutral cell. Where such a neutral has one pair and no spin, the defect's point charge is shifted by the dipole of the ions' moves. With a distant carrier the correction is rough, and can be off by more than the error stated below.", "known_error": "In our tests, mostly on vacancies, H and main-group guests in oxides and nitrides, a site's thermodynamic level in HSE06 moved by 0.05 eV in VASP at the same structures (root mean square), by 0.2 in a cell four times as large, and by 0.2 with 60% more starts, which moved a mean of six sites by 0.1. Most hardly moved, and a few by 1 eV or more. Those starts moved HSE06's vertical levels by 0.4 eV, and formation energies in both HSE06 and r²SCAN by 0.2, apart from two sites in Si₃N₄. Where we compared them, HSE06's gaps of such cells lay from about 1.5 eV under measured ones (SiO₂ and AlN) to about 1 over (Nb₂O₅), so whether a level near an edge is in a real film's gap isn't settled.", "check_against_measurements": "In HSE06, eleven vertical levels in amorphous oxides were 0.9 eV from measured absorption, photoemission and detrapping energies (root mean square), which misses our bar of 0.6, though an absorption also has the attraction that these leave out. The error in a change was 1.2 eV, against 2.1 for predicting none. HSE06's thermodynamic levels in two silicate glasses failed against redox potentials in melts: under 80% of pairs were in order, and changes were worse than predicting none. A melt compensates each charge and these cells don't, and the errors follow the defect's charge, by about 1 eV for each unit.", "definitions": "A level is the Fermi level at which two relaxed charges are equal in energy, whatever barrier lies between them. A vertical level keeps the atoms of its first charge, and has no attraction between electron and hole. Each method's edges are its own highest filled and lowest empty levels of the same cell with nothing added. They can be tail states, and they and the film's own traps can lie on the miscoordinated atoms that a fast quench leaves. U is the level at which a charge gains an electron less that at which it loses one. It is given only at sites where every carrier is on or beside the defect, and the spin on the Co changes in both steps with no bond between anions made or broken, so its mean needn't be the difference of the mean levels. A carrier counts as spread if under about half of it lies in a sphere of 15 atoms' volume. So small a cell can't hold a shallow, hydrogen-like state. A state with no unpaired electron is spin-restricted. Each method has its own state of each charge, which is the lowest that it found before any correction, except that one with a spread carrier has to be 0.7 eV lower to count, and one with a carrier trapped elsewhere 0.5 eV. Charges that weren't tried can be lower, as the film itself can trap further carriers. A bond is any contact within 0.45 Å of the covalent radii's sum that no third atom bridges at over 80°. But two cations, or two anions, that have two N or O neighbours in common count as bonded only if they share a filled orbital near the gap. Formation energies have the Fermi level at the method's own valence edge, and exchange atoms with fcc Co. They leave out what the glass itself gained, where undoing the defect shows a gain. If the Co held all the change, its formal valence would be the charge. An atom's spin or share is that in its Voronoi cell. Where a state lists contacts between the film's cations, two that have an N or O neighbour in common appear only if they share a filled orbital near the gap. A real bond can be missing from that list.", "charges_tried": ["+4", "+3", "+2", "+1", "0"], "site": "4 of 6", "place_angstrom": [9.25, 3.15, 5.75], "the_host_cells_atoms_by_number_of_bonds_in_r2scan": {"Al": {"4": 11, "5": 14, "6": 3}, "Hf": {"5": 1, "6": 5, "7": 7, "8": 1}, "O": {"3": 56, "4": 14}}, "structure_before_relaxing_made_from_the_r2scan_host": {"lattice_angstrom": [[10.934, -0.14, -0.253], [-0.141, 10.723, 0.307], [-0.256, 0.307, 10.741]], "positions_angstrom": {"Al1": [0.9, 2.64, 5.91], "Al2": [6.84, 1.38, 4.79], "Al3": [3.0, 7.56, 7.32], "Al4": [10.13, 5.94, 3.9], "Al5": [8.46, 6.09, 8.1], "Al6": [3.9, 10.09, 0.85], "Al7": [1.89, 6.0, 2.63], "Al8": [7.35, 5.9, 5.12], "Al9": [3.39, 3.3, 1.44], "Al10": [8.33, 7.01, 1.86], "Al11": [2.04, 9.38, 3.43], "Al12": [5.08, 3.22, 9.23], "Al13": [4.95, 5.26, 10.71], "Al14": [5.94, 6.22, 2.27], "Al15": [8.97, 0.22, 1.01], "Al16": [9.82, 8.04, 5.86], "Al17": [10.55, 1.04, 7.69], "Al18": [1.89, 9.73, 9.58], "Al19": [10.2, 8.96, 8.16], "Al20": [4.28, 7.53, 0.59], "Al21": [4.8, 0.83, 2.6], "Al22": [3.01, 4.69, 5.43], "Al23": [5.06, 3.91, 3.64], "Al24": [5.84, 6.25, 7.98], "Al25": [6.7, 0.94, -0.03], "Al26": [0.56, 5.75, 6.93], "Al27": [4.24, 2.04, 6.36], "Al28": [8.37, 3.32, 3.87], "Hf29": [4.0, 7.22, 4.4], "Hf30": [5.2, 9.39, 6.72], "Hf31": [0.33, 3.38, 2.32], "Hf32": [2.12, 2.41, 9.11], "Hf33": [7.44, 0.82, 7.65], "Hf34": [1.56, 6.05, 10.22], "Hf35": [10.25, 0.5, 3.95], "Hf36": [8.27, 3.82, 0.59], "Hf37": [10.69, 8.16, 0.79], "Hf38": [6.69, 8.68, 10.14], "Hf39": [0.94, 0.61, 0.81], "Hf40": [10.09, 3.58, 8.93], "Hf41": [7.44, 9.19, 4.22], "Hf42": [1.86, 10.45, 6.56], "O43": [3.47, 10.21, 2.67], "O44": [1.66, 6.58, 8.1], "O45": [9.22, 10.41, 8.23], "O46": [0.13, 1.85, 9.86], "O47": [1.21, 11.11, 8.51], "O48": [4.93, 4.64, 1.82], "O49": [6.63, 3.05, 3.89], "O50": [6.11, 0.31, 3.58], "O51": [8.25, 7.4, 5.01], "O52": [1.39, 4.44, 6.02], "O53": [7.1, 5.65, 6.84], "O54": [1.16, 10.37, 4.58], "O55": [1.91, 2.19, 1.54], "O56": [6.97, 10.4, 6.09], "O57": [7.01, 7.81, 2.64], "O58": [2.44, 1.8, 5.98], "O59": [3.19, 5.27, 3.77], "O60": [5.22, 0.73, 0.87], "O61": [6.11, 3.84, 10.69], "O62": [9.22, 3.45, 2.39], "O63": [10.06, 10.07, 0.39], "O64": [6.19, 1.78, 9.06], "O65": [8.75, 7.68, 0.3], "O66": [9.27, 7.61, 7.56], "O67": [0.29, 8.8, 9.83], "O68": [1.02, 6.71, 1.07], "O69": [3.43, 6.35, 10.47], "O70": [-0.01, 1.0, 6.14], "O71": [8.74, 4.92, 4.53], "O72": [2.76, 9.15, 8.17], "O73": [6.19, 1.91, 6.39], "O74": [0.29, 9.06, 6.97], "O75": [4.41, 7.23, 2.35], "O76": [7.53, 10.19, 0.2], "O77": [0.53, 2.8, 7.7], "O78": [6.3, 9.81, 8.47], "O79": [2.5, 0.6, 10.35], "O80": [4.18, 0.24, 6.24], "O81": [8.42, 4.79, 9.39], "O82": [3.49, 6.19, 6.14], "O83": [5.21, 9.02, 0.2], "O84": [3.61, 3.36, 10.44], "O85": [7.11, 7.07, 8.9], "O86": [5.04, 4.98, 8.83], "O87": [10.49, 1.15, 1.88], "O88": [10.36, 3.62, 0.23], "O89": [-0.1, 6.77, 5.61], "O90": [3.15, 8.67, 5.77], "O91": [0.32, 2.59, 4.22], "O92": [8.98, 2.14, 7.96], "O93": [8.61, 1.71, 4.59], "O94": [10.08, 5.15, 7.61], "O95": [7.62, 5.42, 1.79], "O96": [0.99, 9.52, 2.05], "O97": [8.11, 1.76, 0.65], "O98": [5.64, 8.34, 5.02], "O99": [4.2, 2.47, 2.83], "O100": [4.32, 3.54, 5.32], "O101": [2.15, 4.62, 1.44], "O102": [9.31, 9.54, 5.07], "O103": [4.77, 7.62, 7.74], "O104": [9.88, 7.18, 2.62], "O105": [5.92, 6.62, 0.36], "O106": [5.86, 5.68, 4.08], "O107": [2.15, 7.62, 3.52], "O108": [1.23, 4.25, 9.55], "O109": [3.85, 2.57, 8.04], "O110": [8.52, 10.3, 2.91], "O111": [0.46, 5.19, 3.32], "O112": [2.63, 8.92, 11.02], "Co113": [9.25, 3.15, 5.75]}}, "gap_in_hse06_ev": 5.54, "gap_in_r2scan_ev": 4.41, "levels": [{"charges": "+4/+3", "above_valence_edge_in_hse06_ev": 0.13, "below_conduction_edge_in_hse06_ev": 5.41, "above_valence_edge_in_r2scan_ev": -0.92, "notes_on_hse06": ["Here a carrier lies mainly on the film's atoms beyond the defect's first neighbours at charge +4, in a trap that the film has anyway or that the defect made."]}, {"charges": "+3/+2", "above_valence_edge_in_hse06_ev": 0.47, "below_conduction_edge_in_hse06_ev": 5.07, "above_valence_edge_in_r2scan_ev": 0.05}, {"charges": "+2/+1", "above_valence_edge_in_hse06_ev": 3.13, "below_conduction_edge_in_hse06_ev": 2.41, "above_valence_edge_in_r2scan_ev": 2.06}, {"charges": "+1/0", "above_valence_edge_in_hse06_ev": 4.62, "below_conduction_edge_in_hse06_ev": 0.92, "above_valence_edge_in_r2scan_ev": 4.01, "notes_on_hse06": ["Here a carrier lies mainly on the film's atoms beyond the defect's first neighbours at charge 0, in a trap that the film has anyway or that the defect made."]}], "vertical_levels": [{"from_charge": "+3", "to_charge": "+2", "above_valence_edge_in_hse06_ev": 1.86, "below_conduction_edge_in_hse06_ev": 3.68}, {"from_charge": "+2", "to_charge": "+1", "above_valence_edge_in_hse06_ev": 4.36, "below_conduction_edge_in_hse06_ev": 1.18}, {"from_charge": "+1", "to_charge": "+2", "above_valence_edge_in_hse06_ev": 1.9, "below_conduction_edge_in_hse06_ev": 3.64}], "u_by_charge_in_hse06_ev": {"+2": 2.66}, "states_in_hse06": [{"charge": "+4", "unpaired_electrons": 3, "carriers": "some trapped elsewhere in the film", "lowest_of_the_charges_tried_at_fermi_levels": "below 0.13 eV", "formation_energy_in_r2scan_ev": -1.57, "correction_included_in_hse06_ev": 2.88, "bonds_of_the_added_Co": "O at 2.08, O at 2.08, O at 2.11, O at 2.19 Å", "new_bonds_between_anions": ["O74–O102 at 1.47 Å"], "atoms_with_most_spin": [{"atom": "Co113", "spin": 2.77}], "trapped_pairs": [{"what": "two holes, in a new bond", "mainly_on": [{"atom": "O74", "from_the_added_atom_angstrom": 6.6, "bonds": "O at 1.47, Al at 1.88, Hf at 2.30 Å"}, {"atom": "O102", "from_the_added_atom_angstrom": 6.2, "bonds": "O at 1.47, Al at 1.75, Hf at 2.27 Å"}]}], "other_minima": [{"uncorrected_energy_over_this_in_hse06_ev": 0.22, "unpaired_electrons": 3}, {"uncorrected_energy_over_this_in_hse06_ev": 0.25, "unpaired_electrons": 5}, {"uncorrected_energy_over_this_in_hse06_ev": 0.88, "unpaired_electrons": 3, "carriers": "on or beside the defect"}], "unpaired_electrons_tried_in_either_method": [1, 3, 5], "starts": {"HSE06": 4, "r²SCAN": 26}, "largest_force_ev_per_angstrom": 0.012, "relaxed_positions_of_atoms_that_moved_over_0.15_angstrom": {"Al12": [5.04, 3.1, 9.36], "Al15": [8.98, 0.15, 1.2], "Al16": [9.58, 7.76, 5.86], "Hf33": [7.51, 0.66, 7.61], "Hf35": [10.39, 0.58, 3.99], "Hf41": [7.13, 9.19, 3.99], "Hf42": [2.03, 10.57, 6.52], "O51": [8.07, 7.55, 5.02], "O54": [1.28, 10.46, 4.58], "O64": [6.35, 1.79, 9.08], "O73": [6.37, 2.07, 6.45], "O74": [0.14, 9.29, 6.8], "O76": [7.5, 10.09, 0.44], "O80": [4.31, 0.32, 6.25], "O81": [8.23, 4.55, 9.21], "O86": [5.2, 4.84, 8.79], "O92": [8.89, 2.25, 7.86], "O94": [10.1, 5.23, 7.75], "O97": [8.1, 1.69, 0.82], "O102": [10.03, 9.42, 5.55], "O110": [8.74, 10.16, 3.21], "Co113": [7.25, 3.52, 7.7]}}, {"charge": "+3", "unpaired_electrons": 4, "carriers": "on or beside the defect", "lowest_of_the_charges_tried_at_fermi_levels": "above 0.13 eV and below 0.47 eV", "formation_energy_in_r2scan_ev": -2.49, "correction_included_in_hse06_ev": 1.75, "bonds_of_the_added_Co": "O at 1.79, O at 1.97, O at 1.97, O at 2.11 Å", "atoms_with_most_spin": [{"atom": "Co113", "spin": 3.17}, {"atom": "O73", "spin": 0.3, "from_the_added_atom_angstrom": 1.8, "bonds": "Co at 1.79, Al at 1.88, Hf at 2.24 Å"}, {"atom": "O86", "spin": 0.17, "from_the_added_atom_angstrom": 2.0, "bonds": "Al at 1.75, Al at 1.80, Co at 1.97 Å"}, {"atom": "O81", "spin": 0.13, "from_the_added_atom_angstrom": 2.0, "bonds": "Al at 1.96, Co at 1.97, Hf at 2.15, Hf at 2.29 Å"}], "other_minima": [{"uncorrected_energy_over_this_in_hse06_ev": 0.15, "unpaired_electrons": 4, "carriers": "some trapped elsewhere in the film"}, {"uncorrected_energy_over_this_in_hse06_ev": 0.17, "unpaired_electrons": 4}, {"uncorrected_energy_over_this_in_hse06_ev": 0.26, "unpaired_electrons": 2}, {"uncorrected_energy_over_this_in_hse06_ev": 0.33, "unpaired_electrons": 4, "carriers": "some trapped elsewhere in the film"}], "unpaired_electrons_tried_in_either_method": [0, 2, 4], "starts": {"HSE06": 5, "r²SCAN": 31}, "largest_force_ev_per_angstrom": 0.01, "relaxed_positions_of_atoms_that_moved_over_0.15_angstrom": {"Al12": [4.93, 3.19, 9.27], "Al13": [4.97, 5.3, 11.01], "Al27": [3.93, 2.11, 6.36], "Hf33": [7.54, 0.59, 7.79], "O48": [5.03, 4.66, 1.97], "O53": [7.26, 5.52, 6.79], "O56": [6.92, 10.57, 6.22], "O58": [2.3, 1.76, 5.89], "O61": [6.02, 4.0, 10.56], "O69": [3.58, 6.28, 10.4], "O73": [6.71, 2.26, 6.55], "O76": [7.6, 10.26, -0.07], "O78": [6.27, 9.65, 8.47], "O80": [4.35, 0.44, 6.22], "O81": [8.18, 4.46, 9.06], "O82": [3.34, 6.26, 6.09], "O86": [5.41, 4.54, 8.18], "O88": [10.24, 3.82, 0.14], "O94": [10.13, 5.24, 7.74], "Co113": [7.06, 3.61, 7.68]}}, {"charge": "+2", "unpaired_electrons": 3, "carriers": "on or beside the defect", "lowest_of_the_charges_tried_at_fermi_levels": "above 0.47 eV and below 3.13 eV", "formation_energy_in_r2scan_ev": -2.44, "correction_included_in_hse06_ev": 0.98, "bonds_of_the_added_Co": "O at 2.00, O at 2.08, O at 2.09, O at 2.16 Å", "atoms_with_most_spin": [{"atom": "Co113", "spin": 2.76}], "other_minima": [{"uncorrected_energy_over_this_in_hse06_ev": 0.1, "unpaired_electrons": 3}], "unpaired_electrons_tried_in_either_method": [1, 3], "starts": {"HSE06": 2, "r²SCAN": 18}, "largest_force_ev_per_angstrom": 0.016, "relaxed_positions_of_atoms_that_moved_over_0.15_angstrom": {"Hf33": [7.48, 0.59, 7.71], "O53": [7.11, 5.48, 6.85], "O73": [6.44, 2.09, 6.5], "O76": [7.57, 10.23, 0.04], "O81": [8.23, 4.56, 9.17], "O88": [10.3, 3.79, 0.17], "Co113": [7.28, 3.49, 7.65]}}, {"charge": "+1", "unpaired_electrons": 2, "carriers": "on or beside the defect", "lowest_of_the_charges_tried_at_fermi_levels": "above 3.13 eV and below 4.62 eV", "formation_energy_in_r2scan_ev": -0.38, "correction_included_in_hse06_ev": 0.34, "bonds_of_the_added_Co": "O at 2.16, O at 2.17, O at 2.24, O at 2.27, Al at 2.74 Å", "atoms_with_most_spin": [{"atom": "Co113", "spin": 1.96}], "unpaired_electrons_tried_in_either_method": [0, 2, 4], "starts": {"HSE06": 2, "r²SCAN": 18}, "largest_force_ev_per_angstrom": 0.009, "relaxed_positions_of_atoms_that_moved_over_0.15_angstrom": {"O81": [8.3, 4.64, 9.27], "Co113": [7.25, 3.45, 7.65]}}, {"charge": "0", "unpaired_electrons": 1, "carriers": "some trapped elsewhere in the film", "lowest_of_the_charges_tried_at_fermi_levels": "above 4.62 eV", "formation_energy_in_r2scan_ev": 3.63, "correction_included_in_hse06_ev": 0.04, "bonds_of_the_added_Co": "O at 2.16, O at 2.17, O at 2.22, O at 2.26, Al at 2.75 Å", "atoms_with_most_spin": [{"atom": "Co113", "spin": 1.95}, {"atom": "Hf34", "spin": -0.32, "from_the_added_atom_angstrom": 6.2, "bonds": "O at 1.96, O at 1.97, O at 2.04, O at 2.26, O at 2.28 Å"}, {"atom": "Hf37", "spin": -0.14, "from_the_added_atom_angstrom": 7.0, "bonds": "O at 2.03, O at 2.05, O at 2.08, O at 2.08, O at 2.09, O at 2.28 Å"}], "other_minima": [{"uncorrected_energy_over_this_in_hse06_ev": 0.0, "unpaired_electrons": 3}, {"uncorrected_energy_over_this_in_hse06_ev": 0.54, "unpaired_electrons": 1, "carriers": "on or beside the defect"}], "unpaired_electrons_tried_in_either_method": [1, 3], "starts": {"HSE06": 3, "r²SCAN": 17}, "largest_force_ev_per_angstrom": 0.034, "relaxed_positions_of_atoms_that_moved_over_0.15_angstrom": {"O67": [0.34, 9.0, 9.83], "O68": [1.22, 6.79, 1.21], "O81": [8.3, 4.63, 9.26], "Co113": [7.26, 3.46, 7.63]}}]}